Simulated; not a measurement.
{"step": "Mo(N(CH3)2)(NH)* → Mo(HN(CH3)2)N*", "face": "β-Mo₂N(001)", "about": "Part of a network of reactions for the thermal atomic layer deposition of Mo2N on itself. The slab was cut from the crystal at rev-vdW-DF2's lattice (a = 4.244, c = 7.987 Å), and is 10.3 Å thick, with its lowest 67% of atoms held and Mo and N outermost. In rev-vdW-DF2 it had the lowest surface energy of 12 endings with the film's own formula, of 8 low-index faces that aren't polar, each in its smallest cell. In rev-vdW-DF2's tests of this slab with Cl, CO and an adatom, a finer k-mesh than the energies' moved an energy of adsorption by up to 0.03 eV (1.3%), a wider cell (where the site was the same) by 0.01 eV (0.4%), and more held layers by 0.01 eV (0.6%), where the percentages are of those energies' mean size. In rev-vdW-DF2 3.5% of the bulk crystal's phonon modes are imaginary, down to 125i cm⁻¹, so it may distort, though this slab didn't. By that functional's static energies this ending would take up more N wherever the film is stable, so a lone fragment here binds to a face that would probably be partly covered. Vibrations are taken on a rigid slab, so by the reduced mass the stretch of a bond to one of its N, other than H's, can be a quarter or more too low. The film is taken to be this form of the crystal, though it may grow in another, or be amorphous.", "method": "Plane-wave PAW DFT in our DFT code. rev-vdW-DF2 made the structures and vibrations, from starts that learned potentials proposed, and r²SCAN+rVV10, optB88-vdW and RPBE are single points on those structures. optB88-vdW is close kin to rev-vdW-DF2, so their agreement shows little, and RPBE has no dispersion, so it binds large fragments too weakly. A star marks what is adsorbed. Each fragment is alone in its cell on a clean face, where a film that grows is crowded and rough. Energies are electronic, with no zero-point energy unless they say so. The slab is Mo72N36, with its lowest 72 atoms held, in a cell of 1.08 nm² by 30 Å, with a dipole correction. Its k-mesh is 2×2 shifted for structures and 3×3 shifted for energies, which are extrapolated from a Gaussian smearing of 0.2 eV. Each energy had a search for lower electronic states. rev-vdW-DF2's also tested for a magnet, and the other methods have spin only where it found one. Wavenumbers are with the slab held still, so by the reduced mass the stretch of a bond to one of its atoms is too low, by up to about half where that atom is much the lighter. Reactants and products are each at their lowest found, and apart, from runs that aren't among those timed here. Atoms count as bonded within 1.22 times the sum of their covalent radii plus 0.1 Å, and hollows of different stacking aren't told apart.", "search": "The learned potential PET-MAD began 18 scans and 40 guesses with the bonds half made, and refined the lowest, which it also tried at 24 other places. Another learned potential climbed from 32 copies of the lowest tops. DFT tried 4 of the lowest paths, and a lower one may exist. Moves between sites and conformers are taken to be faster than the step. One calculator jumped between all these structures, which is the likely cause of any warning on its trajectory's energy.", "known_errors": ["Against 15 barriers of small molecules on Ru, Rh, Ir and NiAl, derived from measurements (three are those of functionals that match molecular beams, one of them RPBE), the mean absolute error was 0.41 eV (46% of the mean size) in rev-vdW-DF2, 0.50 (55%) in r²SCAN+rVV10, 0.35 (39%) in optB88-vdW and 0.16 (18%) in RPBE. On average rev-vdW-DF2 put the 7 from the gas 0.56 eV (77%) too low, the 5 splittings on the surface 0.29 eV (31%) too low and the 3 recombinations 0.28 eV (22%) too high. In rev-vdW-DF2, 29 differences between them of over 0.2 eV (0.87 on average) were 58% off, and 86% had the right sign. So rev-vdW-DF2 missed our pass mark (0.2 eV and 25%, with differences under 50% off and 85% right in sign). RPBE met it. Trends between faces are barely tested. No measured case had a halogen, a precursor or a large ligand, or was on Mo or a silicide.", "In all 26 whole reactions that were checked against tabulated enthalpies (of metal halides, carbonyls and RuO₄), all four methods put the way from the gaseous precursor to the film too far uphill, by a mean 1.6 to 1.9 eV a molecule (47% to 57% of the mean size). Their spread doesn't show this error, and how it's shared among the steps is unknown.", "A random 162 steps were searched again on PET-MAD alone, about three times as hard and from another seed. In rev-vdW-DF2 its top was over 0.1 eV lower (about 14% of a typical barrier) in 24, and that much higher in 11. Only 10 of the lower ones were converged saddles that lead to the products, and those were at most 0.5 eV lower.", "As a test of the program alone, VASP made r²SCAN+rVV10 single points on the same structures for 1099 steps of smaller fragments without spin. Its barriers differed from our DFT code's by a mean 0.004 eV (0.6% of their mean size), and by at most 0.03."], "outcome": "The top is a saddle that was converged on DFT's forces, with a negative curvature along its mode. DFT relaxations from its two sides gave the structures before and after it. Those could stop at 0.05 eV/Å, so either may be a shelf and no true minimum.", "top_above_the_reactants_eV": {"rev-vdW-DF2": 2.21, "r²SCAN+rVV10": 2.37, "optB88-vdW": 2.27, "RPBE": 1.68, "range": "0.69 eV, 32% of their mean size (0.16 eV without RPBE)"}, "reaction_energy_eV": {"rev-vdW-DF2": 0.71, "r²SCAN+rVV10": 0.71, "optB88-vdW": 0.71, "RPBE": 0.4, "range": "0.31 eV, 49% of their mean size (0.00 eV without RPBE)", "signs": "agree"}, "rates": {"about": "By transition-state theory, at kT/h over the highest in free energy of the top and the two sides, with no tunnelling, diffusion or count of equivalent paths. Where two fragments meet, a constant is per site, and is to be multiplied by both coverages. The adsorbate's atoms vibrate harmonically on a rigid slab, with imaginary modes and those under 50 cm⁻¹ raised to that, which understates the entropy of what is loosely bound.", "°C": [200, 300, 400], "forward": {"rev-vdW-DF2_zero_point_change_to_the_top_eV": -0.13, "rev-vdW-DF2_prefactor_over_the_top_at_300_°C_per_s": "9.6e+13", "log10_rate_constant_per_s": {"rev-vdW-DF2": [-8.3, -4.3, -1.6], "r²SCAN+rVV10": [-9.9, -5.7, -2.7], "optB88-vdW": [-8.8, -4.8, -1.9], "RPBE": [-2.5, 0.4, 2.5], "range": [7.4, 6.1, 5.2], "range_without_RPBE": [1.6, 1.4, 1.1]}}, "backward": {"rev-vdW-DF2_zero_point_change_to_the_top_eV": -0.21, "rev-vdW-DF2_prefactor_over_the_top_at_300_°C_per_s": "2.1e+13", "log10_rate_constant_per_s": {"rev-vdW-DF2": [-0.6, 1.9, 3.7], "r²SCAN+rVV10": [-2.2, 0.6, 2.5], "optB88-vdW": [-1.1, 1.5, 3.3], "RPBE": [1.9, 4.0, 5.5], "range": [4.1, 3.4, 3.0], "range_without_RPBE": [1.6, 1.3, 1.2]}}}, "in_rev-vdW-DF2": {"apart": {"Mo(N(CH3)2)(NH)*": "Mo to 4 Mo; N to 1 Mo (×2)", "Mo(HN(CH3)2)N*": "Mo to 4 Mo and 1 N; N to 2 Mo"}, "along_the_path": {"before": {"eV_against_the_top_on_the_structures_mesh": -2.22, "parting_N11–H12_Å": 1.02, "forming_N6–H12_Å": 4.7, "bonded": "Mo to 4 Mo; N to 1 Mo (×2)"}, "top": {"eV_against_the_top_on_the_structures_mesh": 0.0, "parting_N11–H12_Å": 1.24, "forming_N6–H12_Å": 1.43, "bonded": "Mo to 4 Mo; N to 1 Mo"}, "after": {"eV_against_the_top_on_the_structures_mesh": -1.24, "parting_N11–H12_Å": 3.41, "forming_N6–H12_Å": 1.03, "bonded": "Mo to 4 Mo; N to 1 Mo"}}, "at_the_top": {"bonds_to_the_slab_Å": {"Mo1–Mo(s)": [2.63, 2.65, 2.69, 2.73], "N11–Mo(s)": [1.94]}, "own_bonds_Å": {"Mo1–N6": 2.12, "C2–N6": 1.46, "N6–C7": 1.46, "Mo1–N11": 1.91, "Mo1–H12": 2.03, "N11–H12": 1.24}, "bader_charge_e": -0.37, "bader_charges_e": {"Mo1": 0.72, "C2": 0.34, "N6": -1.11, "C7": 0.34, "N11": -1.1}, "work_function_eV": {"clean": 4.15, "with_it": 3.88}, "d_band_centre_of_the_bonded_atoms_when_clean_eV": -0.3, "largest_move_of_a_slab_atom_Å": 0.16, "wavenumbers_cm-1": "1476i 36 62 71 101 128 141 192 198 222 251 261 291 476 600 648 918 1019 1040 1096 1113 1199 1218 1387 1409 1422 1432 1442 1457 1593 2870 2875 2909 2917 2989 2991", "structure_Å": "Mo1 0.00 0.00 1.46; C2 -0.72 0.91 4.35; H3 -1.16 0.51 5.28; H4 0.01 1.69 4.63; H5 -1.52 1.39 3.77; N6 -0.10 -0.15 3.57; C7 0.92 -0.89 4.30; H8 1.30 -1.72 3.69; H9 0.52 -1.31 5.24; H10 1.78 -0.24 4.56; N11 -1.35 -1.32 1.73; H12 -1.02 -1.01 2.89; Mo(s) -1.56 -1.53 -0.19; Mo(s) 1.46 1.47 -0.26; Mo(s) -1.47 1.44 -0.23; Mo(s) 1.41 -1.46 -0.22"}}, "doubts": ["Some of these results are doubtful; see the notes after them."], "notes_on_the_results": {"doubts": ["Mo(HN(CH3)2)N* had the program's warning on its electronic state: density in vacuum."]}, "run_times": ["a search for a fragment's poses with the learned potential PET-MAD (120 atoms): 1,111 s on 16 vCPUs (AMD EPYC).", "a search for a step's saddles with the learned potential PET-MAD (120 atoms): 785 s on 16 vCPUs (AMD EPYC).", "rev-vdW-DF2 search for a saddle and its ends in our DFT code, with the learned potential PET-MAD choosing the steps, 2 runs (120 atoms): 1,927 to 1,987 s each on 16 vCPUs (AMD EPYC, Intel Xeon).", "rev-vdW-DF2 relaxation of a slab in our DFT code (108 atoms): 56 s on 16 vCPUs (AMD EPYC).", "rev-vdW-DF2 single point on a slab in our DFT code, with a search for lower electronic states, 3 runs (108 to 120 atoms): 44 to 733 s each on 16 vCPUs (AMD EPYC, Intel Xeon).", "r²SCAN+rVV10 single point on a slab in our DFT code, with a search for lower electronic states, 2 runs (108 to 120 atoms): 206 to 619 s each on 16 vCPUs (AMD EPYC).", "optB88-vdW single point on a slab in our DFT code, with a search for lower electronic states, 2 runs (108 to 120 atoms): 107 to 151 s each on 16 vCPUs (Intel Xeon).", "RPBE single point on a slab in our DFT code, with a search for lower electronic states, 2 runs (108 to 120 atoms): 61 to 170 s each on 16 vCPUs (AMD EPYC, Intel Xeon).", "searches for saddles and their ends with a learned potential, and not DFT (120 atoms): 26 s on one shared H100.", "rev-vdW-DF2 force constants of an adsorbate by finite differences in our DFT code, 2 runs (120 atoms): 765 to 1,343 s each on 16 vCPUs (AMD EPYC)."]}